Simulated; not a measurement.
{"formula": "Na2BO2(OH)", "space_group": "Pnma", "property": "spin–orbit splittings at the band edges", "method": {"name": "r²SCAN with spin–orbit coupling", "program": "dft", "known_error": "In our tests on 11 semiconductors with no atom heavier than tellurium, r²SCAN's split-off energies were typically 5% under the measured ones (in Carrier and Wei, arXiv:cond-mat/0403409), while its gaps are usually too narrow, and its spin splittings have had only one test against measurement (Sakano et al., arXiv:1205.3005)."}, "notes": ["The bands, and so the gap, were made self-consistent with spin–orbit coupling, with no atom moved.", "The crystal has an inversion, which with time reversal keeps every level twofold, so no band's spins are split.", "The remaining notes are on the crystal's structure and ground state.", "The gap in r²SCAN is typically 20 to 30% too narrow, by our tests."], "values": {"r²SCAN_gap_without_the_coupling_eV": 4.6, "r²SCAN_gap_with_the_coupling_eV": 4.6, "valence_top_at": "Γ", "conduction_bottom_at": "Γ", "valence_spin_splitting_meV": 0, "valence_spin_splitting_coefficient_α_eV_Å": 0, "conduction_spin_splitting_meV": 0, "conduction_spin_splitting_coefficient_α_eV_Å": 0}, "structure": {"cell": {"a": 8.583, "b": 3.459, "c": 9.826}, "sites": [["Na", "4c", 0.0704, 0.25, 0.1038], ["Na", "4c", 0.1732, 0.25, 0.4457], ["H", "4c", 0.4018, 0.25, 0.7713], ["B", "4c", 0.1366, 0.25, 0.7403], ["O", "4c", 0.1286, 0.25, 0.8782], ["O", "4c", 0.2698, 0.25, 0.6664], ["O", "4c", 0.4943, 0.25, 0.8373]], "relaxed_in": "r²SCAN", "starting_structure": "a measured one from the Crystallography Open Database"}, "ground_state": {"method": "r²SCAN", "program": "dft", "energy_above_hull_meV_per_atom": 0, "magnetic_order": "none"}, "notes_on_the_results": {"notes": ["Without the coupling, neither edge is a threefold level that lies clear of the other bands, so no split-off energy is given."]}, "run_times": {"this_property": ["r²SCAN+SOC single point with band energies (28 atoms, 32 k-points, with a search for the band edges over many further k-points): 14 s on 16 vCPUs (AMD EPYC)."]}}